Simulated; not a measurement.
{"formula": "Mo3Al", "space_group": "Pm-3n", "property": "surface energy and work function", "of": {"face": "(1 1 0)", "terminations": ["Al, with Mo at 0.87 Å beneath it as cut", "Mo, with Mo at 0.88 Å and Mo at 1.75 Å beneath it as cut"]}, "method": {"name": "r²SCAN on a slab", "program": "dft", "known_error": "In our r²SCAN tests, work functions were 0.2 eV too low on average and up to 0.7 (37 faces of 16 crystals), and five elements' mean surface energies within 21% of measurement; compounds' are untested."}, "notes": ["The surface stress is rough: in our test on one face of a metal, it went from 0.8 to 1.9 N/m with the mesh and the thickness.", "The slab's two sides differ, so its energy and stress are their means, and any pair of numbers is in the order of the terminations.", "The slab is bare and stoichiometric. A learned potential (PET-OMat) chose its cut and starting positions, from which r²SCAN relaxed it, with its middle held. A reconstruction may have been missed, and no other thickness was tried."], "values": {"mean_surface_energy_J_per_m2": 3.05, "work_function_eV": [4.28, 3.88], "mean_tensile_surface_stress_averaged_over_directions_N_per_m": 3.6, "outer_atoms_move_out_from_slab_middle_A": [{"Al": -0.11}, {"Mo": -0.12}]}, "structure": {"cell": {"a": 4.946}, "sites": [["Mo", "6c", 0.25, 0, 0.5], ["Al", "2a", 0, 0, 0]], "relaxed_in": "r²SCAN", "starting_structure": "a calculated one from the Materials Project", "slab": {"atoms": 24, "thickness_A": 10.5, "surface_cell": {"a": 4.95, "b": 6.99, "gamma": 90.0}}}, "ground_state": {"method": "r²SCAN", "program": "dft", "energy_above_hull_meV_per_atom": 0, "magnetic_order": "none"}, "notes_on_the_results": {"notes": ["The cut breaks 34.7 Mo–Al (2.76 Å) and 28.9 Mo–Mo (2.47 to 3.03 Å) bonds per nm², for the two new faces together.", "Another cut of this face gives 3.03 J/m²."]}, "run_times": {"this_property": ["The learned potential PET-OMat, screening and relaxations of candidate slabs, 3 runs (at most 112 atoms): from 39 s (1 face) to 2.2 min (8 faces) on 16 vCPUs, summing to 3.6 min.", "r²SCAN relaxation in a fixed cell, 6 runs (cell with vacuum): from 2.6 min (32 atoms, 36 k-points, 5 steps) to 21 min (64 atoms, 18 k-points, 7 steps) on 16 vCPUs, summing to 43 min.", "r²SCAN single point, 8 runs: from 18 s (16 atoms, 896 k-points) to 4.0 min (64 atoms, 40 k-points, cell with vacuum) on 16 vCPUs, summing to 11 min.", "r²SCAN single point, 3 runs (8 atoms): from 16 s (1,694 k-points) to 62 s (1,672 k-points) on 4 vCPUs, summing to 2.3 min.", "Together these used 16 vCPU-hours.", "These runs were for 6 cuts of its faces together."]}}